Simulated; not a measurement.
{"formula": "TlVO3", "space_group": "Pbcm", "property": "Seebeck coefficient against doping and temperature", "of": {"carriers": "holes"}, "method": {"name": "Boltzmann equation at a constant relaxation time, on r²SCAN's bands with spin–orbit coupling", "program": "The DFT code and BoltzTraP2 26.3.1", "known_error": "In our only tests with gaps over 1 eV in r²SCAN, on three oxides and TiCoSb, whose gaps reach 2.2 eV, it fell short of all 14 measured coefficients, typically by a third. Our checks add no k-points between the lines that a note describes, so a value can occasionally be off by several times what they show, above all where many bands cross near an edge, as in a supercell."}, "notes": ["Each mass is that of one parabolic band with as many holes and the same conductivity or Seebeck coefficient.", "The values without an axis are for grains of all orientations side by side.", "While one sign of carrier conducts, the coefficient depends on how the relaxation time changes with energy, and not on its length. The second set of values has scattering in proportion to the density of states, which in doped crystals missed measurements by more, nearly always falling short, and sometimes had the wrong sign.", "Doping only moves the Fermi level in the static crystal's bands, which is crude at 10²¹ per cm³. Phonon drag and polarons are left out, and whether the crystal can be so doped or so heated isn't calculated.", "The remaining notes are on the crystal's structure and ground state.", "In our tests on thirteen oxides of pentavalent V, the gap in r²SCAN was from 13% narrower than the measured one to 30% wider, and more often wider."], "caution": "Some of these results are doubtful; see the notes after them.", "values": {"net_doping_per_cm3": [1e+18, 1e+19, 1e+20, 1e+21], "seebeck_coefficient_microvolt_per_K": {"300 K": [714, 515, 318, 130], "600 K": [782, 584, 386, 190], "900 K": [815, 617, 419, 221]}, "seebeck_coefficient_with_scattering_by_density_of_states_microvolt_per_K": {"300 K": [690, 492, 294, 97], "600 K": [745, 547, 348, 150], "900 K": [783, 585, 386, 190]}, "seebeck_coefficient_by_axis_microvolt_per_K": {"a": {"300 K": [701, 502, 304, 109], "600 K": [754, 556, 357, 158], "900 K": [787, 588, 390, 191]}, "b": {"300 K": [718, 519, 322, 136], "600 K": [789, 590, 392, 197], "900 K": [820, 621, 423, 224]}, "c": {"300 K": [743, 545, 347, 156], "600 K": [819, 621, 423, 227], "900 K": [858, 660, 461, 264]}}, "conductivity_over_relaxation_time_1e18_per_ohm_m_s": {"300 K": [0.012, 0.12, 1.1, 11], "600 K": [0.0098, 0.098, 0.97, 9.2], "900 K": [0.0079, 0.079, 0.78, 7.4]}, "conductivity_over_relaxation_time_by_axis_1e18_per_ohm_m_s": {"a": {"300 K": [0.01, 0.1, 1.0, 9.0], "600 K": [0.0072, 0.072, 0.71, 6.3], "900 K": [0.0051, 0.051, 0.5, 4.5]}, "b": {"300 K": [0.023, 0.23, 2.3, 23], "600 K": [0.02, 0.2, 2.0, 19], "900 K": [0.017, 0.17, 1.7, 16]}, "c": {"300 K": [0.0016, 0.016, 0.16, 1.8], "600 K": [0.0017, 0.017, 0.18, 1.8], "900 K": [0.0017, 0.017, 0.17, 1.7]}}, "fermi_level_below_the_valence_band_top_eV": {"300 K": [-0.16, -0.1, -0.03, 0.05], "600 K": [-0.36, -0.24, -0.12, 0.01], "900 K": [-0.59, -0.41, -0.23, -0.04]}, "conductivity_mass_in_electron_masses": {"300 K": [2.4, 2.4, 2.5, 2.5], "600 K": [2.9, 2.9, 2.9, 3.1], "900 K": [3.6, 3.6, 3.6, 3.8]}, "seebeck_mass_in_electron_masses": {"300 K": [5.5, 5.5, 5.5, 5.0], "600 K": [4.7, 4.7, 4.6, 4.4], "900 K": [4.0, 4.0, 4.0, 3.8]}, "highest_power_factor_over_relaxation_time_1e10_W_per_m_K2_s": {"300 K": 19, "600 K": 33, "900 K": 36}, "doping_at_that_power_factor_per_cm3": {"300 K": 7e+20, "600 K": 1e+21, "900 K": 1e+21}, "seebeck_coefficient_at_that_power_factor_microvolt_per_K": {"300 K": 158, "600 K": 190, "900 K": 221}, "gap_of_these_bands_eV": 3.07}, "structure": {"cell": {"a": 5.226, "b": 11.092, "c": 5.749}, "sites": [["Tl", "4d", 0.0662, 0.0968, 0.25], ["V", "4d", 0.4658, 0.8342, 0.25], ["O", "4c", 0.4255, 0.25, 0], ["O", "4d", 0.1507, 0.8445, 0.25], ["O", "4d", 0.4116, 0.4697, 0.25]], "relaxed_in": "r²SCAN", "starting_structure": "a calculated one from the Materials Project"}, "ground_state": {"method": "r²SCAN", "program": "dft", "energy_above_hull_meV_per_atom": 2, "magnetic_order": "none"}, "notes_on_the_results": {"notes": ["The bands have a gap of 3.07 eV, against a gap of 3.11 eV without spin–orbit coupling.", "Within 0.3 eV of their top, the valence bands have maxima at a point near k = (0, 0.17, 0.01) (2 valleys), at the zone-boundary point k = (0, 0, 0.5) (one valley, 0.02 eV lower), at the zone-boundary point k = (0.5, 0.5, 0) (one valley, shared by 2 bands, 0.12 eV lower), at the zone-boundary point k = (0.5, 0.5, 0.5) (one valley, shared by 2 bands, 0.26 eV lower) and further off at other points. Here k is in the reciprocal axes of the conventional cell. Valleys with a barrier of under 15 meV between them count as one. Where two bands cross, the interpolation can make the crossing look like a valley.", "The sums count the calculated bands' states within 1.2 eV of the band edges, with BoltzTraP2's limit on the Fermi function's argument (fd._FD_XMAX) set to 60. For the second set, our script finds the mean squared velocity at each energy in bins of 0.005 meV, on up to eight randomly shifted k-meshes.", "BoltzTraP2 interpolated the bands from 1,071 k-points that symmetry leaves distinct, and misses further points near the edges by about 1 meV. The crystal's lattice planes lie up to 11.1 Å apart, so each k-point near a band edge was put on a line of 16 across the zone, at right angles to those planes. As a check, the sums were repeated with lines of half as many, and with a Fourier series that is smoother from one line to the next, each time with other random shifts. That changes the given tables of Seebeck coefficients and conductivities by 5% or less, with a coefficient's size taken as at least 86 μV/K and at most 500.", "The highest power factor is sought among the dopings of 10¹⁷ to 10²¹ per cm³ that give the coefficient the carriers' own sign, and leave the Fermi level within 0.5 eV of the gap. At 600 and 900 K it is still rising at one of those limits."]}, "run_times": {"this_property": ["r²SCAN+SOC single point with band energies, 3 runs (20 atoms, 24 k-points): from 47 s (bands at 33 k-points) to 68 s (bands at 98 k-points) on 16 vCPUs, summing to 2.8 min.", "r²SCAN+SOC single point with band energies, 4 runs (20 atoms, 24 k-points, bands at 210 k-points): 1.9 to 3.4 min each on 16 vCPUs (Intel Xeon), summing to 9.6 min.", "BoltzTraP2, band interpolation and Boltzmann transport, 3 runs (20 atoms, 21 bands): from 27 s (564 irreducible k-points) to 34 s (1,071 irreducible k-points) on 4 vCPUs (AMD EPYC), summing to 91 s.", "BoltzTraP2, band interpolation and search for valleys (20 atoms, 21 bands, 237 irreducible k-points): 3 s on 4 vCPUs (Intel Xeon).", "Together these used 3.4 vCPU-hours."]}}